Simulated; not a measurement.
{"formula": "Ba2Mg3In5", "space_group": "Ibam", "property": "plasma frequency and Fermi velocity", "method": {"name": "r²SCAN", "program": "The DFT code and BoltzTraP2 26.3.1", "known_error": "In our tests on 28 metals, its plasma frequencies missed the measured ones by 13% in the median and were mostly too high, most of all in the magnets Fe and FeSn, at 1.7 and 2.6 times the measured."}, "notes": ["BoltzTraP2 interpolated the bands from 4508 irreducible k-points. The sums over the Fermi surface are at 300 K, without spin–orbit coupling. The plasma frequency is Drude's, unscreened. All electrons are taken to have one mean free path λ, which isn't calculated. Correlations that make electrons heavier are left out."], "structure": {"cell": {"a": 12.427, "b": 13.809, "c": 6.919}, "sites": [["Ba", "8j", 0.2436, 0.3733, 0], ["Mg", "4a", 0, 0, 0.25], ["Mg", "8j", 0.1274, 0.626, 0], ["In", "4b", 0.5, 0, 0.25], ["In", "8g", 0, 0.2398, 0.25], ["In", "8j", 0.1417, 0.1218, 0]], "relaxed_in": "r²SCAN", "starting_structure": "a calculated one from the Alexandria database"}, "values": {"plasma_frequency_eV": 3.08, "rms_fermi_velocity_1e5_m_per_s": 5.57, "resistivity_times_mean_free_path_1e-16_ohm_m2": 31.0, "lowest_plasma_frequency_eV": 2.95, "highest_plasma_frequency_eV": 3.24, "resistivity_times_mean_free_path_along_best_axis_1e-16_ohm_m2": 29.0, "resistivity_times_mean_free_path_along_worst_axis_1e-16_ohm_m2": 32.7}, "ground_state": {"method": "r²SCAN", "program": "dft", "energy_above_hull_meV_per_atom": 35, "magnetic_order": "none"}, "notes_on_the_results": {"notes": ["The plasma frequency is 3.24 eV along b, 3.03 along c and 2.95 along a, with a root mean square of 3.08. On their own k-mesh, these sums have 0.35 states per eV and atom at the Fermi level.", "The resistivity times λ is 29.0 × 10⁻¹⁶ Ω m² along b, 31.5 along c and 32.7 along a, with a harmonic mean of 31.0.", "The remaining notes are on the crystal's structure and ground state.", "The crystal lies 35 meV per atom above another structure of this formula, one built by analogy with a form of Sr₂Mg₃In₅, in space group P-4m2."]}, "run_times": {"this_property": ["r²SCAN single point with band energies, 13 runs (20 atoms, 96 k-points): from 37 s (bands at 31 k-points) to 6.7 min (bands at 1,503 k-points) on 16 vCPUs (Intel Xeon), summing to 31 min.", "BoltzTraP2, band interpolation and Boltzmann transport, 5 runs (20 atoms): from 3 s (8 bands, 31 irreducible k-points) to 11 s (9 bands, 1,408 irreducible k-points) on 4 vCPUs (Intel Xeon), summing to 25 s.", "BoltzTraP2, band interpolation and Boltzmann transport (20 atoms, 9 bands, 4,508 irreducible k-points): 56 s on 32 vCPUs (AMD EPYC).", "Together these used 8.9 vCPU-hours."]}}